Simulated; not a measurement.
{"formula": "YCu2", "space_group": "Imma", "property": "relaxed structure and ground state", "method": {"name": "r²SCAN+D4", "program": "dft", "in_general": "The crystal is relaxed with density functional theory in a plane-wave PAW code, using r²SCAN+D4, with spin. That is r²SCAN, a meta-GGA functional, with the D4 correction for dispersion forces. DFT starts from a learned potential's guess (PET-MAD or PET-OMat) where that lies near the starting structure, and from the starting structure too where the guess goes far. A few collinear magnetic orders are tried wherever a moment survives, and the relaxation keeps the starting symmetry unless such an order lowers it. All this is at 0 K, for perfectly ordered crystals, without zero-point energy, spin–orbit coupling or a Hubbard U. D4 adds an attraction between pairs of atoms, whose strength goes by their elements, their numbers of neighbours and their estimated charges, and a term for triples. For many elements the pairs' strength can change abruptly with the number of neighbours, which put steps of up to 40 meV per atom in the energies of their measured crystals as we scaled the cells. Such steps turned up with Be, Na, Mg, K, Ca, Cr, Mn, Fe, Co, Ni, Rb, Sr, Tc, Ru, Pd, In, Sn, Cs, Ba, Eu, Re, Os, Tl and Pb, though seldom with some of them. Smaller ones, of up to about 7 meV per atom, also turned up with some of the other elements, most often Mo and W."}, "structure": {"cell": {"a": 4.252, "b": 6.81, "c": 7.224}, "sites": [["Y", "4e", 0, 0.25, 0.0441], ["Cu", "8h", 0, 0.0532, 0.665]], "relaxed_in": "r²SCAN+D4", "starting_structure": "a measured one from the Crystallography Open Database", "before_relaxation": {"space_group": "Imma", "cell": {"a": 4.308, "b": 6.891, "c": 7.303}, "sites": [["Y", "4e", 0, 0.25, 0.046], ["Cu", "8h", 0, 0.052, 0.662]]}}, "values": {"volume_Å3_per_atom": 17.43, "density_g_per_cm3": 6.86, "formation_energy_eV_per_atom": -0.221, "band_gap_eV": 0.0, "magnetic_order": "none"}, "measured": ["Measured at an unlisted temperature: a = 4.308 Å, b = 6.891 Å and c = 7.303 Å (Kejriwal and Ryba, Acta Crystallographica 16, 853, 1963; COD 2310298). The relaxed volume is 3.5% smaller. In the measured cell, the relaxed fractional coordinates put every atom within 0.03 Å of its measured place."], "notes_on_the_results": {"notes": ["Relaxed YCu₂: space group Imma, 6 atoms in the primitive cell, 17.43 Å³ per atom, 6.86 g/cm³", "Neighbours: Y has 12 Cu at 2.93 to 3.09 Å and 4 Y (2 at 3.46 and 2 at 3.66 Å). Cu has 4 Cu (2 at 2.46, 1 at 2.49 and 1 at 2.68 Å) and 6 Y at 2.93 to 3.09 Å.", "Formation energy: −0.221 eV per atom, from hcp Y (space group P6_3/mmc, ferromagnetic in r²SCAN+D4, unlike the real metal; the moments lower it by about 40 meV per atom) and fcc Cu (space group Fm-3m).", "Magnetism: no moments. No lower state came from starting with parallel or opposed spins.", "Band gap (r²SCAN+D4): none, so it is a metal. The density of states at the Fermi level, averaged over about 0.1 eV, is 0.60 per eV per atom."]}, "run_times": {"this_calculation": ["r²SCAN+D4 single point, 10 runs: from 8 s (6 atoms, 320 k-points, light settings) to 69 s (6 atoms, 320 k-points, spin-polarised, light settings) on 4 vCPUs, summing to 5.8 min.", "r²SCAN+D4 single point, 2 runs (12 atoms, 180 k-points, spin-polarised, light settings): 34 to 35 s each on 16 vCPUs (Intel Xeon).", "r²SCAN+D4 relaxation (6 atoms, 360 k-points, 8 steps): 90 s on 4 vCPUs (Intel Xeon).", "r²SCAN+D4 relaxation (6 atoms, 864 k-points, 7 steps): 25 s on 16 vCPUs (AMD EPYC).", "r²SCAN+D4 single point with band energies (6 atoms, 500 k-points, bands at 317 k-points): 18 s on 16 vCPUs (Intel Xeon).", "Together these used 59 vCPU-minutes."]}}